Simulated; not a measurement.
{"formula": "K3Y(BO3)2", "space_group": "P-3m1", "property": "electric field gradients and quadrupole couplings", "method": {"name": "r²SCAN", "program": "dft", "known_error": "In our tests on 74 crystals, 83 quadrupole couplings of various elements lay typically 10% from the measured ones, and within 25% four times in five, though small ones can be far off."}, "notes": ["The gradients are for atoms at rest. Vzz is the tensor's principal value of largest size. A coupling is the size of eQVzz/h, for the isotope's tabulated quadrupole moment Q (Stone, IAEA, INDC(NDS)-0833, 2021). A site's number counts its element's sites in the structure's order.", "The remaining notes are on the crystal's structure and ground state.", "The gap in r²SCAN is typically 20 to 30% too narrow, by our tests."], "caution": "The crystal's structure or ground state is in some doubt; see the notes after the results.", "values": {"sites": {"K1": {"Vzz_1e21_V_per_m2": -3.49, "asymmetry": 0.0, "isotope": "39K", "quadrupole_coupling_size_MHz": 5.08, "highest_NQR_line_MHz": 2.54}, "K2": {"Vzz_1e21_V_per_m2": 5.75, "asymmetry": 0.0, "isotope": "39K", "quadrupole_coupling_size_MHz": 8.39, "highest_NQR_line_MHz": 4.2}, "Y": {"Vzz_1e21_V_per_m2": 0.194, "asymmetry": 0.0}, "B": {"Vzz_1e21_V_per_m2": 2.69, "asymmetry": 0.0, "Vzz_axis": "along c", "isotope": "11B", "quadrupole_coupling_size_MHz": 2.64, "highest_NQR_line_MHz": 1.32}, "O": {"Vzz_1e21_V_per_m2": -6.44, "asymmetry": 0.61, "isotope": "17O", "quadrupole_coupling_size_MHz": 3.99, "highest_NQR_line_MHz": 1.13}}}, "structure": {"cell": {"a": 5.524, "c": 6.797}, "sites": [["K", "1a", 0, 0, 0], ["K", "2d", "1/3", "2/3", 0.2571], ["Y", "1b", 0, 0, 0.5], ["B", "2d", "1/3", "2/3", 0.702], ["O", "6i", 0.1887, 0.8113, 0.7012]], "relaxed_in": "r²SCAN", "starting_structure": "a calculated one from the Alexandria database"}, "ground_state": {"method": "r²SCAN", "program": "dft", "energy_above_hull_meV_per_atom": 6, "magnetic_order": "none"}, "notes_on_the_results": {"notes": ["By Löwdin's projections, B's p orbital along the axis of Vzz holds 0.59 electrons, and the two across it 0.65 each on average. These counts move charge from anions to cations, so they compare only between sites with like neighbours, and to about 0.03 electron. In our tests an imbalance of under 0.2 electron followed the gradient poorly.", "The remaining notes are on the crystal's structure and ground state.", "The crystal lies 6 meV per atom above another structure of this formula, one from the Materials Project in space group Pnnm."]}, "run_times": {"this_property": ["r²SCAN single point with electric field gradients (12 atoms, 288 k-points): 14 s on 4 vCPUs (Intel Xeon).", "r²SCAN single point (12 atoms, 288 k-points): 16 s on 4 vCPUs (Intel Xeon).", "Together these used 2.0 vCPU-minutes."]}}